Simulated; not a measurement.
{"formula": "DyCoSn", "space_group": "Pnma", "property": "surface energy and work function", "of": {"face": "(0 0 1)", "termination": "Dy, with Sn at 1.38 Å beneath it as cut"}, "method": {"name": "r²SCAN on a slab", "program": "our DFT code", "known_error": "In our r²SCAN tests on four faces of Fe and Ni, work functions were 0.25 to 1.0 eV too low, and Fe's mean surface energy matched measurement; other magnets' are untested."}, "notes": ["The slab was started in the crystal's magnetic order, and no other was tried at the face.", "The surface stress is rough: in our test on one face of a metal, it went from 0.8 to 1.9 N/m with the mesh and the thickness.", "The moments are sizes, for each element's outermost atoms, however deep those lie. Each is within a sphere whose radius is about 0.4 of its atom's shortest bond, so a change in that bond at the face changes the value by that alone.", "The cut isn't flat, but goes round some atoms.", "The cut breaks 17.8 Dy–Co (3.13 to 3.70 Å), 17.8 Dy–Sn (3.13 to 3.29 Å), 5.9 Co–Sn (2.65 Å) and 5.9 Dy–Dy (3.72 Å) bonds per nm², for the two new faces together.", "The slab is bare and stoichiometric. A learned potential (PET-OMat) chose its cut and starting positions, from which r²SCAN relaxed it. A reconstruction may have been missed, and no other thickness was tried.", "The values leave out spin–orbit coupling.", "The remaining notes are on the crystal's structure and ground state.", "Dy is calculated as trivalent, with its 4f electrons held in the core, so their moment and levels are left out. Its PAW file is pslibrary's, regenerated with an added f projector that was set by agreement with VASP.", "r²SCAN puts the magnetic metals Cr, Fe and Co too low in energy beside many of their compounds, so one that has been made can seem unstable, most of all where that element is among its competing phases.", "A non-collinear magnetic order, of which none was calculated, may be lower.", "The ground state's values with spin–orbit coupling are our DFT code's without it, plus the changes that VASP finds in r²SCAN, since our DFT code can't add it with our PAW files that hold 4f electrons in the core.", "r²SCAN can give a metal moments that are too large, or that the real one lacks, and can choose the wrong order."], "caution": "The crystal's structure or ground state is in some doubt; see the notes after the results.", "values": {"surface_energy_J_per_m2": 1.57, "work_function_eV": 2.35, "tensile_surface_stress_averaged_over_directions_N_per_m": 0.4, "outer_atoms_move_out_from_slab_middle_A": {"Dy": -0.31}, "moment_within_spheres_of_topmost_atoms_μB": {"Co": 1.58}, "their_moment_within_spheres_in_the_crystal_μB": {"Co": 1.62}}, "structure": {"cell": {"a": 7.344, "b": 4.584, "c": 7.437}, "sites": [["Dy", "4c", 0.024, 0.25, 0.2119], ["Co", "4c", 0.3429, 0.25, 0.9335], ["Sn", "4c", 0.2084, 0.25, 0.6026]], "relaxed_in": "r²SCAN", "starting_structure": "a calculated one from the Materials Project", "slab": {"atoms": 24, "thickness_A": 14.9, "surface_cell": {"a": 4.58, "b": 7.34, "gamma": 90.0}}}, "ground_state": {"method": "r²SCAN", "program": "our DFT code", "energy_above_hull_meV_per_atom": 51, "magnetic_order_without_4f_moments": "antiferromagnetic"}, "notes_on_the_results": {"notes": ["The remaining notes are on the crystal's structure and ground state.", "Learned potentials relaxed some other structures of this formula and put them higher, and DFT didn't calculate them, so one may still be lower."]}, "run_times": {"this_property": ["The learned potential PET-OMat, first guess at the structure, which DFT may not use (12 atoms): 10 s on 4 vCPUs (AMD EPYC).", "The learned potential PET-OMat, screening and relaxations of candidate slabs, 3 runs (at most 96 atoms): from 53 s (1 face) to 3.6 min (14 faces) on 16 vCPUs, summing to 5.4 min.", "Our DFT code, r²SCAN relaxation in a fixed cell, 3 runs (24 atoms, spin-polarised, cell with vacuum): from 50 s to 98 s (both of those: 40 k-points, 5 steps) on 16 vCPUs (AMD EPYC), summing to 3.5 min.", "Our DFT code, r²SCAN single point, 6 runs (spin-polarised): from 41 s (12 atoms, 864 k-points) to 5.5 min (24 atoms, 72 k-points, cell with vacuum) on 16 vCPUs, summing to 13 min.", "Together these used 5.9 vCPU-hours.", "These runs were for 3 cuts of its faces together."]}}